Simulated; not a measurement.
{"material": "amorphous SiO₂/largely crystalline HfO₂ with an oxide layer of 50% Be and 50% Sn", "family": "dipole layers between amorphous silica and largely crystalline hafnia", "design": {"dopant": "Sn", "codopant": "Be", "share": 50}, "added_cations_1e14_per_cm2": {"Be": 3.63, "Sn": 3.63}, "method": "Learned potentials made this structure. NEP89 quenched the two films, and PET-MAD relaxed them, and then, with every mass set to 25 u, melted the middle of the stack at 5000 K, held it at 3200 K for 4.5 ps, cooled it to 1400 K in 9 ps and then to 100 K, and relaxed it. r²SCAN at 500 eV (PAW, Γ point, dipole correction) then relaxed it for up to 12 steps, towards 0.12 eV/Å. Atoms tagged 0 stayed where the potentials put them, and those tagged 2 moved as one body. The undoped stacks' and crystalline oxides' values were calculated beforehand in the DFT code, with the same PAW files. A threshold shift is the vacuum step of a blank, which is the same stack with a layer of HfO₂, less this stack's.", "check_against_measurements": "This method missed its check: for six elements, differences between mean shifts were 0.32 V off, where 0.25 was allowed and predicting no change gives 0.44. That supports a large change's direction, and not its size. The other quantities are unchecked. No measured shift was compared for Be. No measured shift was compared for Sn.", "limits": "There is no silicon channel, gate metal or fixed charge, and the layer was put at the interface by hand. The potentials have no explicit long-range electrostatics. PET-MAD's energies favour large dipoles more than r²SCAN's do, so it probably exaggerates differences between layers. The slab's free faces can set its gap. The melt's height is fixed by an assumed volume for each oxide, which the added thickness mostly repeats.", "note": "This is one small glass. Its step scatters from glass to glass by 0.6 to 1.2 V, depending on the layer, so only the mean of many is a prediction. A state's shares are as the DFT code divides it among the atoms, and another division would give other shares.", "zero_of_the_shifts": "The blank only adds HfO₂ to HfO₂, which should shift nothing, yet its vacuum step lies 0.26 ± 0.05 V from that of the stack with no layer, for an unknown cause. So the zero of these shifts is unsure by about that much, and those from the blank were mostly more negative than the measured ones.", "threshold_shift_of_all_cells_V": {"mean": -0.002, "standard_error": 0.074, "cells": 120, "mean_from_the_stack_with_no_layer": 0.257}, "r2SCAN": {"vacuum_step_hafnia_less_silica_eV": 0.081, "slab_gap_eV": 3.184, "highest_filled_state_shares": {"O": 0.95, "Si": 0.0, "Hf": 0.04, "Sn": 0.0, "Be": 0.01}, "lowest_empty_state_shares": {"O": 0.57, "Si": 0.05, "Hf": 0.08, "Sn": 0.29, "Be": 0.01}, "threshold_shift_V": -1.726, "largest_force_left_eV_per_angstrom": 0.089, "dopants": {"Be": {"effective_coordination_number": 3.37, "oxygen_bond_angstrom": 1.592, "share_of_its_oxygens_on_Si": 0.46, "share_of_its_oxygens_on_Hf": 0.69}, "Sn": {"effective_coordination_number": 4.98, "oxygen_bond_angstrom": 2.05, "share_of_its_oxygens_on_Si": 0.11, "share_of_its_oxygens_on_Hf": 0.94}}, "Si_O_Si_bridges": 42, "oxygens_on_one_Si": 11, "O_O_bonds": 0}, "structure_from_the_learned_potentials": {"cell_angstrom": [10.5, 10.5, 28.0], "elements": "O Si Si O O Si Si O O Si O O Si O O O O O Si O O O O O O O O O Si O O Si O O O Si Si O O O Si O O O Si O O Si O O Si Si Si O Si O O O O Si O O Si Si Si O Si Si O O O O O O Hf O Hf Hf O O O O Hf Hf O Hf O O O O O O Hf Hf O O Hf Hf O O Hf O O Hf Hf O O O O Hf Hf O O Hf O O Hf O O O O O Hf O O Hf O Hf O Hf O O O O Hf O O O Hf O O O O Hf Sn O Be O O O O Be Sn Sn O Sn Be O O O O O O Be", "tags": "01110100000101101000111101010101000000001111011110100011100101011101100111221122212122111222121122112212222111121121112212121211122222121122112111111111111111111111", "positions_angstrom": [[0.079, 10.281, 7.461], [7.759, 3.028, 11.244], [7.026, 5.706, 10.352], [0.864, 3.993, 9.663], [1.404, 2.57, 7.257], [6.497, 3.319, 8.842], [5.028, 10.358, 6.825], [2.867, 2.865, 5.147], [10.083, 4.404, 7.481], [9.795, 4.608, 5.869], [2.537, 8.238, 8.23], [7.753, 2.72, 9.647], [1.362, 2.436, 5.636], [9.006, 8.402, 11.7], [4.803, 0.362, 10.845], [9.0, 10.304, 5.302], [8.084, 6.82, 9.87], [5.268, 10.115, 8.404], [1.043, 3.939, 8.057], [8.203, 4.44, 5.518], [8.946, 9.104, 9.08], [5.822, 6.48, 11.052], [1.141, 1.62, 11.639], [1.232, 6.518, 10.081], [4.459, 1.349, 6.522], [9.234, 0.355, 12.216], [0.972, 0.906, 5.245], [4.265, 8.323, 10.183], [0.024, 10.211, 5.824], [1.866, 4.264, 11.964], [4.045, 9.175, 6.292], [5.024, 1.958, 11.063], [6.815, 3.069, 7.301], [0.403, 8.743, 5.302], [2.076, 5.134, 7.662], [9.358, 0.05, 8.513], [3.682, 5.298, 7.884], [0.218, 3.483, 5.109], [10.279, 6.094, 5.42], [7.656, 1.917, 5.182], [4.289, 6.757, 10.673], [7.398, 9.292, 17.869], [7.501, 4.611, 11.432], [3.779, 2.565, 11.886], [0.621, 7.326, 6.042], [3.831, 5.705, 9.447], [6.893, 7.075, 18.953], [5.267, 9.596, 9.966], [6.753, 9.134, 10.392], [2.228, 7.192, 5.832], [8.91, 9.465, 12.966], [4.264, 2.882, 5.993], [7.805, 0.562, 6.047], [8.265, 0.832, 7.592], [10.105, 1.379, 11.322], [5.183, 2.662, 9.563], [6.488, 4.934, 9.022], [6.435, 10.212, 6.043], [4.238, 3.925, 7.25], [10.23, 4.992, 15.736], [4.31, 6.599, 7.131], [0.93, 4.114, 16.351], [3.308, 7.849, 6.841], [0.807, 5.047, 10.972], [1.346, 7.252, 8.72], [9.903, 0.949, 9.738], [7.058, 3.302, 5.73], [8.182, 8.375, 10.315], [10.046, 5.554, 11.745], [5.545, 3.432, 5.114], [0.199, 7.421, 7.627], [9.258, 2.734, 11.699], [0.005, 5.629, 14.316], [6.584, 3.172, 15.444], [4.222, 3.748, 21.365], [0.34, 3.751, 22.84], [5.733, 8.796, 18.799], [3.18, 10.365, 17.031], [5.637, 5.503, 20.882], [3.108, 5.498, 21.077], [2.782, 0.247, 22.888], [9.966, 1.698, 17.027], [6.885, 1.997, 22.466], [0.484, 5.685, 18.763], [8.359, 5.498, 21.078], [6.886, 8.996, 22.466], [2.818, 8.197, 17.084], [5.059, 9.071, 16.762], [6.96, 3.502, 18.256], [8.031, 7.246, 22.89], [5.591, 3.751, 22.838], [5.634, 2.001, 20.88], [3.34, 5.0, 13.394], [1.637, 8.996, 22.467], [1.841, 0.044, 18.468], [10.02, 3.804, 19.184], [1.636, 5.497, 22.468], [4.223, 7.248, 21.367], [10.039, 8.968, 17.073], [8.028, 6.295, 13.746], [1.636, 1.997, 22.466], [0.34, 0.251, 22.839], [4.138, 1.999, 16.956], [9.473, 3.748, 21.366], [9.472, 7.25, 21.366], [0.34, 7.252, 22.842], [0.386, 2.002, 20.882], [8.831, 4.108, 15.615], [9.844, 0.239, 19.345], [8.34, 7.462, 17.469], [5.91, 5.319, 18.498], [3.109, 8.997, 21.078], [1.593, 7.447, 19.255], [6.824, 10.02, 15.828], [8.032, 0.247, 22.888], [2.345, 5.602, 18.012], [5.453, 2.056, 18.61], [4.549, 3.81, 19.159], [2.781, 7.245, 22.89], [3.108, 2.0, 21.077], [7.765, 8.205, 15.698], [8.358, 8.998, 21.078], [2.818, 3.934, 16.973], [2.782, 3.747, 22.891], [9.616, 7.292, 19.208], [9.472, 0.249, 21.364], [6.714, 1.141, 17.293], [6.819, 5.206, 14.921], [5.218, 4.412, 13.787], [4.221, 0.249, 21.365], [5.59, 0.252, 22.838], [0.387, 5.502, 20.883], [8.358, 1.999, 21.076], [5.59, 7.251, 22.841], [0.492, 9.08, 18.83], [0.386, 9.001, 20.882], [10.079, 9.294, 14.078], [2.929, 6.236, 14.805], [6.887, 5.497, 22.467], [5.637, 9.001, 20.883], [7.152, 5.842, 16.837], [5.234, 0.484, 14.854], [8.032, 3.747, 22.89], [0.408, 1.989, 18.789], [4.202, 7.208, 15.943], [8.408, 0.732, 15.356], [9.512, 5.88, 13.186], [9.949, 6.07, 16.99], [6.457, 2.226, 11.853], [1.764, 0.188, 15.747], [3.438, 6.424, 11.965], [7.283, 7.73, 14.247], [10.269, 10.426, 15.707], [4.855, 2.4, 14.891], [2.105, 2.802, 18.394], [8.103, 2.48, 16.625], [2.214, 2.663, 11.769], [4.346, 7.229, 19.103], [4.642, 0.147, 19.07], [4.624, 5.37, 16.863], [7.416, 9.219, 13.585], [5.748, 7.022, 14.674], [3.124, 3.371, 14.889], [2.851, 7.117, 18.418]]}, "structure_after_r2SCAN": {"cell_angstrom": [10.5, 10.5, 28.0], "elements": "O Si Si O O Si Si O O Si O O Si O O O O O Si O O O O O O O O O Si O O Si O O O Si Si O O O Si O O O Si O O Si O O Si Si Si O Si O O O O Si O O Si Si Si O Si Si O O O O O O Hf O Hf Hf O O O O Hf Hf O Hf O O O O O O Hf Hf O O Hf Hf O O Hf O O Hf Hf O O O O Hf Hf O O Hf O O Hf O O O O O Hf O O Hf O Hf O Hf O O O O Hf O O O Hf O O O O Hf Sn O Be O O O O Be Sn Sn O Sn Be O O O O O O Be", "tags": "01110100000101101000111101010101000000001111011110100011100101011101100111221122212122111222121122112212222111121121112212121211122222121122112111111111111111111111", "positions_angstrom": [[0.079, 10.281, 7.461], [7.817, 3.002, 11.244], [7.071, 5.676, 10.338], [0.896, 3.943, 9.647], [1.404, 2.57, 7.257], [6.528, 3.288, 8.848], [5.028, 10.358, 6.825], [2.867, 2.865, 5.147], [10.083, 4.404, 7.481], [9.795, 4.608, 5.869], [2.537, 8.238, 8.23], [7.79, 2.691, 9.646], [1.362, 2.436, 5.636], [9.118, 8.349, 11.585], [4.885, 0.301, 10.862], [9.0, 10.304, 5.302], [8.116, 6.777, 9.802], [5.268, 10.115, 8.404], [1.043, 3.939, 8.057], [8.203, 4.44, 5.518], [8.969, 9.09, 9.032], [5.873, 6.463, 11.029], [1.216, 1.615, 11.57], [1.297, 6.488, 10.054], [4.459, 1.349, 6.522], [9.3, 0.328, 12.063], [0.972, 0.906, 5.245], [4.314, 8.288, 10.123], [0.024, 10.211, 5.824], [1.971, 4.228, 11.882], [4.045, 9.175, 6.292], [5.092, 1.894, 11.055], [6.815, 3.069, 7.301], [0.403, 8.743, 5.302], [2.076, 5.134, 7.662], [9.358, 0.05, 8.513], [3.682, 5.298, 7.884], [0.218, 3.483, 5.109], [10.279, 6.094, 5.42], [7.656, 1.917, 5.182], [4.341, 6.739, 10.647], [7.739, 9.365, 17.598], [7.539, 4.581, 11.42], [3.858, 2.488, 11.894], [0.621, 7.326, 6.042], [3.87, 5.669, 9.444], [7.255, 7.131, 18.689], [5.315, 9.555, 9.944], [6.802, 9.087, 10.343], [2.228, 7.192, 5.832], [9.071, 9.436, 12.828], [4.264, 2.882, 5.993], [7.805, 0.562, 6.047], [8.265, 0.832, 7.592], [10.179, 1.392, 11.253], [5.228, 2.597, 9.557], [6.514, 4.896, 9.023], [6.435, 10.212, 6.043], [4.238, 3.925, 7.25], [10.542, 4.988, 15.535], [4.31, 6.599, 7.131], [1.217, 4.166, 16.272], [3.308, 7.849, 6.841], [0.89, 5.01, 10.927], [1.345, 7.267, 8.72], [9.953, 0.99, 9.672], [7.058, 3.302, 5.73], [8.226, 8.327, 10.252], [10.089, 5.494, 11.63], [5.545, 3.432, 5.114], [0.199, 7.421, 7.627], [9.321, 2.726, 11.688], [0.347, 5.568, 14.089], [6.9, 3.134, 15.081], [4.599, 3.774, 21.043], [0.717, 3.776, 22.518], [6.086, 8.838, 18.5], [3.542, 10.407, 16.63], [6.014, 5.528, 20.56], [3.485, 5.523, 20.755], [3.159, 0.272, 22.566], [10.306, 1.702, 16.689], [7.263, 2.023, 22.144], [0.856, 5.698, 18.44], [8.736, 5.524, 20.756], [7.264, 9.022, 22.144], [3.13, 8.272, 16.829], [5.392, 9.062, 16.46], [7.305, 3.502, 17.94], [8.408, 7.272, 22.567], [5.968, 3.776, 22.515], [6.012, 2.026, 20.558], [3.424, 4.98, 13.333], [2.014, 9.021, 22.145], [2.206, 0.115, 18.068], [10.342, 3.831, 18.87], [2.014, 5.522, 22.146], [4.6, 7.274, 21.045], [10.394, 8.981, 16.786], [8.273, 6.286, 13.624], [2.013, 2.023, 22.144], [0.718, 0.276, 22.517], [4.46, 2.068, 16.689], [9.851, 3.774, 21.044], [9.85, 7.275, 21.044], [0.717, 7.278, 22.52], [0.763, 2.027, 20.56], [9.151, 4.101, 15.377], [10.236, 0.259, 19.017], [8.697, 7.517, 17.225], [6.299, 5.35, 18.244], [3.486, 9.022, 20.756], [1.958, 7.46, 18.994], [7.104, 10.039, 15.545], [8.409, 0.272, 22.566], [2.752, 5.669, 17.725], [5.788, 2.082, 18.322], [4.902, 3.854, 18.838], [3.158, 7.27, 22.568], [3.485, 2.025, 20.754], [8.034, 8.218, 15.472], [8.735, 9.024, 20.755], [3.183, 3.956, 16.786], [3.16, 3.773, 22.569], [10.001, 7.319, 18.903], [9.849, 0.274, 21.042], [7.022, 1.163, 16.98], [7.029, 5.199, 14.771], [5.339, 4.404, 13.621], [4.599, 0.274, 21.043], [5.967, 0.278, 22.516], [0.765, 5.528, 20.561], [8.736, 2.025, 20.754], [5.967, 7.277, 22.519], [0.915, 9.117, 18.513], [0.764, 9.027, 20.56], [10.306, 9.264, 13.847], [3.133, 6.211, 14.754], [7.264, 5.522, 22.145], [6.014, 9.027, 20.561], [7.535, 5.852, 16.612], [5.362, 0.493, 14.684], [8.41, 3.772, 22.568], [0.75, 2.029, 18.47], [4.496, 7.206, 15.751], [8.709, 0.734, 15.051], [9.72, 5.858, 13.088], [10.265, 6.135, 16.701], [6.52, 2.184, 11.852], [2.083, 0.181, 15.372], [3.48, 6.439, 11.931], [7.489, 7.699, 14.088], [10.588, 10.441, 15.44], [5.091, 2.438, 14.602], [2.47, 2.857, 18.213], [8.42, 2.47, 16.319], [2.301, 2.637, 11.754], [4.716, 7.24, 18.765], [5.003, 0.175, 18.753], [5.061, 5.338, 16.532], [7.565, 9.226, 13.422], [5.992, 7.016, 14.44], [3.289, 3.329, 14.716], [3.203, 7.164, 18.159]]}, "run_times": ["melt and quench of 2 cells with the learned potential PET-MAD, 64 runs (164 atoms): 2,167 to 7,486 s each on 4 vCPUs (AMD EPYC, Intel Xeon).", "r²SCAN relaxation, 128 runs (164 atoms): 135 to 988 s each on 16 vCPUs (AMD EPYC, Intel Xeon).", "HSE06 single point, 4 runs (164 atoms): 730 to 1,393 s each on 16 vCPUs (AMD EPYC, Intel Xeon)."]}